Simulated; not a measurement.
{"formula": "Zn2Si2SbAs3", "space_group": "C2", "property": "point defect", "of": {"defect": "As vacancy", "site": ["As", "4c", 0.2499, 0.2658, 0.7359]}, "method": {"name": "r²SCAN supercell at one k-point, searched from several starting structures in PBEsol, corrected for its size, and set against HSE06's band edges", "program": "VASP 6.6.1, with our DFT code for the band edges and the permittivity, and pydefect 0.10.1 for the correction", "known_error": "Seven anion vacancies' levels were 0.6 eV from measured ones on average; formation energies were 0.5 eV off for Schottky and Frenkel pairs, nearly all in halides, and a like calculation of neutral oxygen vacancies was 0.8 eV off."}, "caution": "Some of these results are doubtful; see the notes after them.", "values": {"host_band_gap_eV": 1.38, "stable_charges": [1, -1, -2], "further_charges_may_be_stable": true, "transition_levels": [{"charges": "+1/-1", "above_valence_band_eV": 0.43, "below_conduction_band_eV": 0.95}, {"charges": "-1/-2", "above_valence_band_eV": 1.03, "below_conduction_band_eV": 0.35}], "formation_energy_with_fermi_level_at_valence_band_top_eV": {"+1": 1.94, "0": 2.7, "-1": 2.8, "-2": 3.83, "-3": 5.25}, "formation_energy_with_fermi_level_in_mid_gap_eV": 2.11, "growth_for_these_energies": {"favours_the_defect": "most", "chemical_potentials_from_elements_at_0_K_eV": {"As": -0.56}, "in_equilibrium_with": ["the phases into which the crystal would decompose, in its place", "elemental Si", "elemental Zn", "solid ZnSiAs₂ from the Materials Project"]}, "opposite_growth": {"chemical_potentials_from_elements_at_0_K_eV": {"As": -0.41}, "in_equilibrium_with": ["the phases into which the crystal would decompose, in its place", "elemental Sb", "elemental Si", "solid ZnSb₂ (structure by analogy)", "solid ZnSiAs₂ from the Materials Project"], "adds_to_formation_energy_eV": 0.15}, "unpaired_electrons": {"+1": 0, "-1": 0, "-2": 1}, "capture_of_a_carrier": {"charge_before": 0, "captures": "hole", "zero_phonon_line_eV": 0.76, "relaxation_energy_eV": 0.52, "mean_phonon_energy_meV": null, "huang_rhys_factor": null, "classical_barrier_to_nonradiative_capture_eV": null, "emission_peak_if_radiative_eV": null, "emission_width_at_300_K_eV": null}}, "structure": {"cell": {"a": 12.498, "b": 5.71, "c": 5.738, "beta": 116.67}, "sites": [["Zn", "4c", 0.1306, 0, 0.8673], ["Si", "4c", 0.1291, 0.5255, 0.3906], ["Sb", "2a", 0, 0.2702, 0], ["As", "2b", 0, 0.755, 0.5], ["As", "4c", 0.2499, 0.2658, 0.7359]], "relaxed_in": "r²SCAN", "starting_structure": "a calculated one, made by putting other elements into a structure from the Materials Project or the Crystallography Open Database and relaxing it with the learned potential PET-OMat"}, "ground_state": {"method": "r²SCAN", "program": "our DFT code", "energy_above_hull_meV_per_atom": 32, "magnetic_order": "none"}, "notes_on_the_results": {"notes": ["Charges from +3 to −3 were calculated, in a supercell of 48 atoms whose images lie 10.6 Å apart. There, at one mean-value k-point, away from Γ, VASP relaxed 21 defect structures with PBEsol, and then, with r²SCAN, the best at each charge that the defect held. A relaxation stops, often at its first step in the second functional, once it is predicted to gain under 4 meV more in the first or 8 meV in the second, and that gain is counted. One that runs out of steps may have up to 50 meV left. The size correction (after Kumagai and Oba) uses a static permittivity of 13.1 to 13.9 by axis. Of two sites it is on the one that is lowest at a charge of +3, by 0.00 eV in PBEsol. Its other charges were started only there, and on another site its levels may differ.", "Aligned by the mean electrostatic potential, HSE06's valence-band top lies 0.21 eV below r²SCAN's, and its conduction-band bottom 0.15 eV above r²SCAN's, whose gap is 1.02 eV with the supercell's settings. These values leave out spin–orbit coupling, which narrows the ground state's gap by 0.09 eV. Unless it is said below, a deep level stays put while those edges move, so its depth changes by that edge's shift.", "The level (+1/−1) takes more than one electron at once (negative U), and there the charge 0 lies 0.33 eV higher.", "At a charge of +1, its 2 nearest Si (at first 2.39 Å away) move about 0.2 Å inwards, and its 2 nearest Zn (at first 2.48 Å away) move about 0.45 Å outwards. At a charge of −1, one Zn atom nearby moves 2.5 Å, into the empty site, and then has 2 Si at 2.36 to 2.41 Å and 1 Zn at 2.69 Å. At a charge of −2, with one unpaired electron and 49% of the atoms' spin on two Zn and one Sb, one Zn atom nearby moves 2.6 Å, into the empty site, and then has 2 Si at 2.36 Å and 1 Zn at 2.48 Å.", "These energies put the crystal 32 meV per atom above its competing phases of other formulas, so it is taken as level with them, which narrows the chemical potentials' range or fixes them.", "At a charge of 0 the defect can capture a hole from the valence-band top, which frees 0.76 eV. The atoms then rearrange, by 24.6 amu^½ Å in mass-weighted distance, and give 0.52 eV to phonons, so the emission peaks at 0.24 eV. An atom moves by 1.5 Å or more, so that distance is too long if a like site lies nearer. By the forces that set off that motion, the phonons' mean energy is 7 meV, and so the Huang–Rhys factor is 70. That makes the band 0.15 eV wide at half its height in the cold, and 0.39 eV at 300 K. The two states' parabolas cross 0.03 eV up, which is the classical barrier to capture without light. Any error in HSE06's gap passes into these energies. This capture is at the level (+1/0), 0.76 eV above the valence-band top and 0.62 eV below the conduction-band bottom. That isn't among the levels above, since the state at a charge of 0 misses being stable by 0.33 eV where it comes nearest. In that state, with one unpaired electron and 36% of the atoms' spin on two As and two Sb, one Zn atom nearby moves 2.4 Å, into the empty site, and then has 2 Si at 2.40 to 2.44 Å and 1 Zn at 2.72 Å. One pair of parabolas doesn't describe so long a move, so the phonons' energy, the Huang–Rhys factor and the barrier can't be trusted. By these energies so much of what the capture frees goes to phonons that it would hardly give light, so its peak and width are only for information. In our tests in GaN, this method's emission peaks were 0.15 to 0.9 eV too low.", "A separate search, for the crystal's doping limits, found this defect lower, with a formation energy at the valence-band top of 2.47 eV at a charge of −1, though perhaps on another site. So a stable charge or a level may be missing or wrong here.", "The size correction reaches 1.6 eV, so the energy at a charge of −3 is less sure. At a charge of −1 and −2 it has in effect become Zn on As's site beside a vacancy of Zn. No barrier to that change was calculated, so a plain vacancy may persist, with other levels. Only the nearest neighbours are listed, so longer bonds may be left out.", "The remaining notes are on the crystal's structure and ground state.", "Without spin–orbit coupling, a narrow gap in r²SCAN of a compound of Sb, Te, Hg or Tl can be too wide as well as too narrow."]}, "run_times": {"this_property": ["Our DFT code, r²SCAN single point (8 atoms, 48 k-points): 6 s on 4 vCPUs (AMD EPYC 9R45).", "Our DFT code, HSE06 single point with band energies (8 atoms, 75 k-points, bands at 2 k-points): 1.7 min on 16 vCPUs (AMD EPYC).", "Our DFT code, r²SCAN single point with band energies (8 atoms, 5×5×5 k-mesh, bands at 4 k-points): 13 s on 4 vCPUs (Intel Xeon 6975P-C).", "Our DFT code, r²SCAN DFPT Γ-point phonons, permittivity and Born charges with their ground state (8 atoms, 128 k-points, 432-point k-mesh for the density and further k-points of its own for the field's response): 4.8 min on 16 vCPUs (AMD EPYC).", "pydefect, finite-size charge corrections, 24 runs: 1 to 3 s each on 4 vCPUs, summing to 54 s.", "Its runs, timed or not, include those on the perfect crystal, and any on an element, but not those behind its hull of competing phases."]}}